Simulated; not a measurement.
{"formula": "PdTeO3", "space_group": "P2_1/m", "property": "effective masses", "method": {"name": "r²SCAN+rVV10 without spin–orbit coupling or phonons, as the bare bands' conductivity masses, averaged over each edge's carriers at 300 K", "program": "The DFT code and BoltzTraP2 26.3.1"}, "notes": ["The layers lie in the ab plane.", "A carrier's mass is the harmonic mean over directions.", "The distance to the next band is the least at one k-point, among the states within 0.1 eV of the edge.", "Spin–orbit coupling on its heavy atoms can change the masses markedly.", "Coordinates of k are in the reciprocal axes of the conventional cell."], "caution": "Some of these results are doubtful; see the notes after them.", "values": {"electron_mass_mₑ": 0.66, "electron_masses_by_direction_mₑ": {"at 3° from [101]": 0.36, "at 24° from a": 0.76, "along b": 2.2}, "electron_mass_within_layers_mₑ": 0.99, "electron_density_of_states_mass_mₑ": 0.84, "effective_density_of_conduction_states_at_300_K_per_cm3": 1.9e+19, "conduction_bottom_at": "Γ", "distance_to_the_next_conduction_band_eV": 0.46, "hole_mass_mₑ": 1.6, "hole_masses_by_direction_mₑ": {"along b": 0.8, "at 9° from [101]": 2.5, "at 19° from [10−1]": 4.5}, "hole_mass_within_layers_mₑ": 1.3, "hole_density_of_states_mass_mₑ": 2.0, "effective_density_of_valence_states_at_300_K_per_cm3": 7.1e+19, "valence_top_at": "zone-boundary point k = (0.5, 0, 0)", "distance_to_the_next_valence_band_eV": 0.63}, "structure": {"cell": {"a": 3.885, "b": 6.245, "c": 6.396, "beta": 102.86}, "sites": [["Pd", "2a", 0, 0, 0], ["Te", "2e", 0.3561, 0.25, 0.6421], ["O", "2e", 0.2891, 0.25, 0.937], ["O", "4f", 0.3132, 0.5241, 0.2965]], "relaxed_in": "r²SCAN+rVV10", "starting_structure": "a calculated one from the Alexandria database"}, "ground_state": {"method": "r²SCAN+rVV10", "program": "dft", "energy_above_hull_meV_per_atom": 70, "magnetic_order": "none"}, "notes_on_the_results": {"notes": ["The gap of these bands, 0.77 eV, is well under HSE06's with spin–orbit coupling, 2.02, so their edges may be other states than the real ones, or have other shapes.", "The remaining notes are on the crystal's structure and ground state.", "Learned potentials relaxed some other structures of this formula and put them higher, and DFT didn't calculate them, so one may still be lower.", "In our tests on compounds of Rh, Ir, Pd, Pt or Au with oxygen or a halogen, so narrow a gap in r²SCAN+rVV10 was typically 45 to 65% narrower than HSE06's, which may itself be too wide."], "on_the_method": {"known_error": "These bands' gap is far from HSE06's, which our tests don't cover, and a light band's mass can then be off by a factor of two or more."}}, "run_times": {"this_property": ["r²SCAN+rVV10 single point with band energies, 5 runs (10 atoms, 144 k-points): from 8 s (bands at 255 k-points) to 13 s (bands at 108 k-points) on 16 vCPUs (AMD EPYC), summing to 52 s.", "BoltzTraP2, band interpolation and Boltzmann transport (10 atoms, 3 bands, 617 irreducible k-points): 6 s on 4 vCPUs (AMD EPYC).", "Together these used 14 vCPU-minutes."]}}